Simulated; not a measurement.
{"material": "amorphous SiO₂/largely crystalline HfO₂ with an oxide layer of 50% Dy and 50% Ge", "family": "dipole layers between amorphous silica and largely crystalline hafnia", "design": {"dopant": "Ge", "codopant": "Dy", "share": 50}, "added_cations_1e14_per_cm2": {"Dy": 3.63, "Ge": 3.63}, "method": "Learned potentials made this structure. NEP89 quenched the two films, and PET-MAD relaxed them, and then, with every mass set to 25 u, melted the middle of the stack at 5000 K, held it at 3200 K for 4.5 ps, cooled it to 1400 K in 9 ps and then to 100 K, and relaxed it. r²SCAN in our DFT code at 500 eV (PAW, Γ point, dipole correction) then relaxed it for up to 12 steps, towards 0.12 eV/Å. Atoms tagged 0 stayed where the potentials put them, and those tagged 2 moved as one body. The undoped stacks' and crystalline oxides' values were calculated beforehand in our DFT code, with the same PAW files. A threshold shift is the vacuum step of a blank, which is the same stack with a layer of HfO₂, less this stack's. The learned potential is poor for open 4f shells, so it melted Y in place of Dy, and only the DFT relaxation tells the two apart. There Dy is trivalent, with its 4f electrons held in the core, so their levels are left out of the gap.", "check_against_measurements": "This method missed its check: for six elements, differences between mean shifts were 0.32 V off, where 0.25 was allowed and predicting no change gives 0.44. That supports a large change's direction, and not its size. The other quantities are unchecked. Measured with Dy alone, in other stacks: about −0.25 V from a 1 nm cap, of which an unknown share reached the interface (Van Elshocht et al., Journal of Vacuum Science and Technology B 27, 209, 2009). No measured shift was compared for Ge.", "limits": "There is no silicon channel, gate metal or fixed charge, and the layer was put at the interface by hand. The potentials have no explicit long-range electrostatics. PET-MAD's energies favour large dipoles more than r²SCAN's do, so it probably exaggerates differences between layers. The slab's free faces can set its gap. The melt's height is fixed by an assumed volume for each oxide, which the added thickness mostly repeats.", "note": "This is one small glass. Its step scatters from glass to glass by 0.6 to 1.2 V, depending on the layer, so only the mean of many is a prediction. A state's shares are as our DFT code divides it among the atoms, and another division would give other shares.", "caution": "Some of these results are doubtful; see the notes after them.", "zero_of_the_shifts": "The blank only adds HfO₂ to HfO₂, which should shift nothing, yet its vacuum step lies 0.26 ± 0.05 V from that of the stack with no layer, for an unknown cause. So the zero of these shifts is unsure by about that much, and those from the blank were mostly more negative than the measured ones. This layer's mean shift is negative from the blank and positive from the stack with no layer, so the calculation doesn't show which way it moves a threshold.", "threshold_shift_of_all_cells_V": {"mean": -0.188, "standard_error": 0.068, "cells": 127, "mean_from_the_stack_with_no_layer": 0.074}, "r2SCAN": {"vacuum_step_hafnia_less_silica_eV": -0.965, "slab_gap_eV": 3.556, "highest_filled_state_shares": {"O": 0.93, "Si": 0.0, "Hf": 0.04, "Ge": 0.0, "Dy": 0.02}, "lowest_empty_state_shares": {"O": 0.6, "Si": 0.05, "Hf": 0.06, "Ge": 0.23, "Dy": 0.06}, "threshold_shift_V": -0.68, "largest_force_left_eV_per_angstrom": 0.522, "dopants": {"Dy": {"effective_coordination_number": 4.87, "oxygen_bond_angstrom": 2.274, "share_of_its_oxygens_on_Si": 0.29, "share_of_its_oxygens_on_Hf": 0.76}, "Ge": {"effective_coordination_number": 4.12, "oxygen_bond_angstrom": 1.779, "share_of_its_oxygens_on_Si": 0.4, "share_of_its_oxygens_on_Hf": 0.53}}, "Si_O_Si_bridges": 42, "oxygens_on_one_Si": 12, "O_O_bonds": 0}, "structure_from_the_learned_potentials": {"cell_angstrom": [10.5, 10.5, 29.0], "elements": "O Si Si O O Si Si O O Si O O Si O O O O O Si O O O O O O O O O Si O O Si O O O Si Si O O O Si O O O Si O O Si O O Si Si Si O Si O O O O Si O O Si Si Si O Si Si O O O O O O Hf O Hf Hf O O O O Hf Hf O Hf O O O O O O Hf Hf O O Hf Hf O O Hf O O Hf Hf O O O O Hf Hf O O Hf O O Hf O O O O O Hf O O Hf O Hf O Hf O O O O Hf O O O Hf O O O O Hf O O O O Ge O O O O O O Dy Ge O Dy O O Ge O Dy Ge Dy", "tags": "0111010000010110100011110101010100000000111101111010001110010101110110011122112221212211122212112211221222211112112111221212121112222212112211211111111111111111111111", "positions_angstrom": [[0.079, 10.281, 7.77], [8.098, 3.536, 11.78], [6.971, 5.771, 10.498], [0.87, 3.48, 9.937], [1.404, 2.57, 7.567], [6.514, 3.146, 9.226], [5.028, 10.358, 7.135], [2.867, 2.865, 5.456], [10.083, 4.404, 7.79], [9.795, 4.608, 6.179], [2.537, 8.238, 8.539], [9.534, 3.149, 12.43], [1.362, 2.436, 5.945], [8.812, 8.046, 11.7], [4.415, 0.268, 11.102], [9.0, 10.304, 5.611], [7.403, 7.103, 9.726], [5.268, 10.115, 8.714], [1.043, 3.939, 8.366], [8.203, 4.44, 5.828], [8.69, 9.276, 9.423], [5.764, 6.118, 11.538], [2.61, 1.598, 9.868], [0.601, 8.778, 10.606], [4.459, 1.349, 6.831], [0.536, 7.434, 13.017], [0.972, 0.906, 5.555], [4.283, 8.1, 10.623], [0.024, 10.211, 6.133], [9.946, 9.894, 13.092], [4.045, 9.175, 6.602], [4.02, 1.813, 10.72], [6.815, 3.069, 7.611], [0.403, 8.743, 5.612], [2.076, 5.134, 7.972], [9.358, 0.05, 8.823], [3.682, 5.298, 8.194], [0.218, 3.483, 5.418], [10.279, 6.094, 5.729], [7.656, 1.917, 5.492], [4.232, 6.493, 11.053], [9.38, 7.108, 16.128], [8.249, 5.098, 11.279], [1.024, 1.538, 11.847], [0.621, 7.326, 6.352], [3.911, 5.543, 9.771], [3.905, 2.792, 12.011], [5.06, 9.539, 10.277], [6.549, 9.311, 10.899], [2.228, 7.192, 6.141], [10.301, 8.602, 12.118], [4.264, 2.882, 6.303], [7.805, 0.562, 6.357], [8.265, 0.832, 7.902], [1.05, 1.834, 10.27], [5.164, 2.379, 9.678], [6.431, 4.749, 9.396], [6.435, 10.212, 6.352], [4.238, 3.925, 7.56], [8.058, 7.211, 15.199], [4.31, 6.599, 7.44], [1.208, 6.394, 10.05], [3.308, 7.849, 7.15], [0.465, 2.514, 12.982], [1.111, 7.787, 9.281], [10.187, 1.081, 9.788], [7.058, 3.302, 6.04], [7.837, 8.454, 10.487], [9.853, 9.01, 18.081], [5.545, 3.432, 5.423], [0.199, 7.421, 7.936], [6.968, 3.576, 12.989], [1.76, 7.211, 19.737], [9.751, 7.182, 19.88], [4.283, 3.697, 22.056], [0.402, 3.7, 23.53], [5.995, 8.965, 19.45], [5.729, 5.35, 19.499], [5.699, 5.452, 21.573], [3.169, 5.447, 21.768], [2.843, 0.196, 23.579], [9.293, 5.33, 18.082], [6.947, 1.946, 23.156], [0.486, 5.383, 19.384], [8.42, 5.448, 21.768], [6.948, 8.946, 23.157], [1.668, 5.893, 17.572], [2.388, 4.93, 15.111], [7.375, 9.014, 17.901], [8.092, 7.196, 23.58], [5.652, 3.7, 23.528], [5.696, 1.95, 21.571], [3.499, 4.056, 13.594], [1.698, 8.945, 23.158], [9.802, 0.21, 19.954], [4.474, 7.052, 19.926], [1.698, 5.446, 23.159], [4.285, 7.198, 22.057], [2.062, 8.89, 17.765], [7.064, 3.798, 15.918], [1.698, 1.946, 23.156], [0.402, 0.2, 23.53], [9.836, 3.39, 16.022], [9.535, 3.697, 22.056], [9.534, 7.199, 22.057], [0.401, 7.202, 23.532], [0.447, 1.951, 21.573], [9.875, 3.687, 19.998], [0.484, 1.685, 14.325], [8.646, 7.346, 18.178], [8.434, 3.527, 17.507], [3.17, 8.946, 21.768], [4.563, 8.811, 18.11], [0.66, 2.046, 19.468], [8.093, 0.196, 23.579], [4.38, 2.072, 17.866], [8.522, 0.163, 18.307], [4.612, 3.705, 19.982], [2.843, 7.194, 23.581], [3.169, 1.949, 21.767], [7.417, 0.841, 14.323], [8.42, 8.948, 21.768], [3.173, 7.269, 18.304], [2.844, 3.696, 23.582], [1.728, 3.703, 19.017], [9.534, 0.198, 22.055], [4.3, 0.09, 16.145], [5.777, 1.992, 19.342], [4.571, 0.227, 19.767], [4.283, 0.198, 22.055], [5.651, 0.201, 23.529], [0.449, 5.452, 21.574], [8.42, 1.948, 21.766], [5.651, 7.2, 23.532], [0.778, 9.063, 19.464], [0.448, 8.95, 21.572], [9.526, 0.283, 15.981], [6.987, 6.99, 19.339], [6.948, 5.446, 23.158], [5.698, 8.95, 21.573], [6.977, 3.843, 18.99], [7.073, 0.264, 19.721], [8.094, 3.696, 23.581], [3.44, 0.061, 17.868], [7.611, 2.717, 10.443], [1.607, 1.753, 16.957], [7.948, 8.66, 14.547], [9.692, 1.916, 18.031], [8.73, 10.249, 14.404], [6.724, 6.91, 16.195], [7.148, 1.661, 17.584], [5.248, 5.356, 14.505], [1.476, 3.793, 13.007], [4.151, 2.94, 15.054], [3.228, 5.927, 12.234], [2.891, 3.624, 17.017], [5.034, 6.36, 16.01], [1.825, 0.365, 19.387], [0.946, 5.607, 11.874], [4.659, 5.544, 17.592], [8.017, 5.969, 14.128], [0.075, 1.794, 16.048], [3.574, 7.298, 15.998], [1.362, 6.697, 15.617], [6.932, 4.624, 14.398], [5.761, 1.523, 15.715]]}, "structure_after_r2SCAN": {"cell_angstrom": [10.5, 10.5, 29.0], "elements": "O Si Si O O Si Si O O Si O O Si O O O O O Si O O O O O O O O O Si O O Si O O O Si Si O O O Si O O O Si O O Si O O Si Si Si O Si O O O O Si O O Si Si Si O Si Si O O O O O O Hf O Hf Hf O O O O Hf Hf O Hf O O O O O O Hf Hf O O Hf Hf O O Hf O O Hf Hf O O O O Hf Hf O O Hf O O Hf O O O O O Hf O O Hf O Hf O Hf O O O O Hf O O O Hf O O O O Hf O O O O Ge O O O O O O Dy Ge O Dy O O Ge O Dy Ge Dy", "tags": "0111010000010110100011110101010100000000111101111010001110010101110110011122112221212211122212112211221222211112112111221212121112222212112211211111111111111111111111", "positions_angstrom": [[0.079, 10.281, 7.77], [8.127, 3.374, 11.626], [7.057, 5.714, 10.406], [0.88, 3.438, 9.905], [1.404, 2.57, 7.567], [6.504, 3.062, 9.192], [5.028, 10.358, 7.135], [2.867, 2.865, 5.456], [10.083, 4.404, 7.79], [9.795, 4.608, 6.179], [2.537, 8.238, 8.539], [9.556, 3.012, 12.281], [1.362, 2.436, 5.945], [8.95, 7.877, 11.535], [4.461, 0.249, 11.089], [9.0, 10.304, 5.611], [7.518, 7.015, 9.598], [5.268, 10.115, 8.714], [1.043, 3.939, 8.366], [8.203, 4.44, 5.828], [8.718, 9.247, 9.377], [5.897, 6.158, 11.443], [2.635, 1.486, 9.688], [0.686, 8.81, 10.507], [4.459, 1.349, 6.831], [0.572, 7.389, 12.892], [0.972, 0.906, 5.555], [4.338, 8.102, 10.559], [0.024, 10.211, 6.133], [10.001, 9.923, 12.799], [4.045, 9.175, 6.602], [4.002, 1.749, 10.602], [6.815, 3.069, 7.611], [0.403, 8.743, 5.612], [2.076, 5.134, 7.972], [9.358, 0.05, 8.823], [3.682, 5.298, 8.194], [0.218, 3.483, 5.418], [10.279, 6.094, 5.729], [7.656, 1.917, 5.492], [4.323, 6.516, 11.012], [9.532, 7.206, 15.603], [8.391, 4.957, 11.095], [1.164, 1.5, 11.709], [0.621, 7.326, 6.352], [3.955, 5.548, 9.752], [3.823, 2.82, 11.785], [5.117, 9.524, 10.265], [6.618, 9.22, 10.852], [2.228, 7.192, 6.141], [10.394, 8.577, 11.969], [4.264, 2.882, 6.303], [7.805, 0.562, 6.357], [8.265, 0.832, 7.902], [1.101, 1.779, 10.143], [5.164, 2.286, 9.578], [6.427, 4.655, 9.412], [6.435, 10.212, 6.352], [4.238, 3.925, 7.56], [8.186, 7.252, 14.723], [4.31, 6.599, 7.44], [1.12, 6.356, 10.091], [3.308, 7.849, 7.15], [0.568, 2.488, 12.802], [1.13, 7.739, 9.272], [10.173, 1.084, 9.772], [7.058, 3.302, 6.04], [7.894, 8.363, 10.402], [9.997, 9.031, 17.549], [5.545, 3.432, 5.423], [0.199, 7.421, 7.936], [6.957, 3.555, 12.746], [1.943, 7.29, 19.261], [9.922, 7.216, 19.337], [4.459, 3.728, 21.5], [0.578, 3.73, 22.975], [6.137, 8.987, 18.909], [5.887, 5.386, 18.972], [5.875, 5.482, 21.018], [3.345, 5.477, 21.212], [3.019, 0.226, 23.023], [9.467, 5.4, 17.529], [7.123, 1.977, 22.601], [0.657, 5.433, 18.862], [8.596, 5.478, 21.213], [7.124, 8.976, 22.601], [1.823, 5.937, 17.133], [2.364, 4.983, 14.784], [7.51, 9.047, 17.36], [8.268, 7.226, 23.025], [5.828, 3.73, 22.973], [5.872, 1.98, 21.015], [3.435, 4.212, 13.252], [1.874, 8.975, 22.602], [9.976, 0.248, 19.401], [4.657, 7.113, 19.389], [1.874, 5.476, 22.603], [4.461, 7.228, 21.502], [2.176, 8.897, 17.191], [7.149, 3.928, 15.615], [1.874, 1.977, 22.601], [0.578, 0.23, 22.974], [9.853, 3.38, 15.49], [9.711, 3.728, 21.501], [9.71, 7.229, 21.501], [0.577, 7.232, 22.977], [0.623, 1.981, 21.017], [9.997, 3.709, 19.39], [0.8, 1.627, 14.11], [8.795, 7.382, 17.649], [8.603, 3.598, 17.115], [3.346, 8.976, 21.213], [4.704, 8.863, 17.56], [0.868, 2.069, 18.919], [8.269, 0.226, 23.023], [4.55, 2.071, 17.341], [8.649, 0.175, 17.784], [4.757, 3.742, 19.416], [3.019, 7.224, 23.025], [3.345, 1.979, 21.212], [7.481, 0.922, 13.886], [8.596, 8.978, 21.213], [3.314, 7.317, 17.809], [3.02, 3.727, 23.026], [1.919, 3.767, 18.616], [9.71, 0.228, 21.5], [4.336, 0.164, 15.572], [5.941, 2.011, 18.82], [4.733, 0.253, 19.236], [4.459, 0.228, 21.5], [5.827, 0.232, 22.974], [0.625, 5.482, 21.018], [8.596, 1.979, 21.211], [5.827, 7.231, 22.976], [0.924, 9.097, 18.925], [0.624, 8.981, 21.017], [9.557, 0.316, 15.594], [7.149, 7.017, 18.798], [7.124, 5.476, 22.602], [5.874, 8.981, 21.018], [7.145, 3.876, 18.546], [7.225, 0.266, 19.216], [8.27, 3.726, 23.025], [3.571, 0.096, 17.33], [7.643, 2.566, 10.31], [1.7, 1.862, 16.665], [7.96, 8.691, 14.085], [9.837, 1.943, 17.524], [8.738, 10.293, 14.053], [6.898, 6.919, 15.751], [7.277, 1.699, 17.109], [5.363, 5.447, 14.102], [1.378, 3.904, 12.709], [4.245, 3.123, 14.712], [3.366, 6.021, 12.205], [3.054, 3.749, 16.618], [5.179, 6.46, 15.564], [2.004, 0.366, 18.876], [0.204, 5.473, 11.722], [4.783, 5.597, 17.102], [8.164, 5.964, 13.688], [0.154, 1.835, 15.735], [3.714, 7.37, 15.508], [1.519, 6.892, 15.137], [7.0, 4.693, 14.088], [5.791, 1.64, 15.275]]}, "notes_on_the_results": {"known_limit": "Where our DFT code holds a lanthanide's 4f shell in the core, it uses pslibrary's PAW files with an added f projector. That projector was set by agreement with VASP, so a repeat in VASP isn't wholly independent. "}, "run_times": ["melt and quench of 2 cells with the learned potential PET-MAD, 64 runs (166 atoms): 1,964 to 5,375 s each on 4 vCPUs (AMD EPYC, Intel Xeon).", "r²SCAN relaxation in our DFT code, 128 runs (166 atoms): 105 to 1,311 s each on 16 vCPUs (AMD EPYC, Intel Xeon).", "HSE06 single point in our DFT code, 4 runs (166 atoms): 472 to 553 s each on 16 vCPUs (AMD EPYC)."]}